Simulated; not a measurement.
{"formula": "GeTaSe4", "space_group": "C2/m", "property": "electric field gradients and quadrupole couplings", "method": {"name": "r²SCAN+rVV10", "program": "dft", "known_error": "In our tests on 74 crystals, 83 quadrupole couplings of various elements lay typically 10% from the measured ones, and within 25% four times in five, though small ones can be far off."}, "notes": ["The gradients are for atoms at rest. Vzz is the tensor's principal value of largest size. A coupling is the size of eQVzz/h, for the isotope's tabulated quadrupole moment Q (Stone, IAEA, INDC(NDS)-0833, 2021). A site's number counts its element's sites in the structure's order.", "Spin–orbit coupling is left out, which can move the gradients at and beside Ta. In our tests it moved some heavy elements' by next to nothing, and Bi's in Bi₂Se₃ by over half."], "caution": "Some of these results are doubtful; see the notes after them.", "structure": {"cell": {"a": 13.704, "b": 3.56, "c": 6.54, "beta": 118.34}, "sites": [["Ge", "2a", 0, 0, 0], ["Ta", "2d", 0, 0.5, 0.5], ["Se", "4i", 0.1259, 0, 0.4585], ["Se", "4i", 0.3767, 0, 0.0558]], "relaxed_in": "r²SCAN+rVV10", "starting_structure": "a calculated one from the Alexandria database"}, "values": {"sites": {"Ge": {"Vzz_1e21_V_per_m2": 5.12, "asymmetry": 0.07, "Vzz_axis": "at 75° to its shortest bond (to Se)", "isotope": "73Ge", "quadrupole_coupling_size_MHz": 24.3, "highest_NQR_line_MHz": 4.04}, "Ta": {"Vzz_1e21_V_per_m2": 9.7, "asymmetry": 0.18, "isotope": "181Ta", "quadrupole_coupling_size_MHz": 744, "highest_NQR_line_MHz": 159}, "Se1": {"Vzz_1e21_V_per_m2": 9.02, "asymmetry": 0.6}, "Se2": {"Vzz_1e21_V_per_m2": -19.7, "asymmetry": 0.28}}}, "ground_state": {"method": "r²SCAN+rVV10", "program": "dft", "energy_above_hull_meV_per_atom": 58, "magnetic_order": "none"}, "notes_on_the_results": {"notes": ["By Löwdin's projections, Ge's p orbital along the axis of Vzz holds 0.68 electrons, and the two across it 0.73 each on average. These counts move charge from anions to cations, so they compare only between sites with like neighbours, and to about 0.03 electron. In our tests an imbalance of under 0.2 electron followed the gradient poorly.", "At Ta, Se1 and Se2, a coarser mesh of k-points may change the gradient by up to a quarter, or by 0.04 × 10²¹ V/m² where it is small."]}, "run_times": {"this_property": ["r²SCAN+rVV10 single point with electric field gradients, 2 runs (6 atoms): 12 s (1,296 k-points) and 18 s (3,000 k-points) on 16 vCPUs (AMD EPYC).", "r²SCAN+rVV10 single point (6 atoms, 648 k-points): 22 s on 16 vCPUs (Intel Xeon).", "Together these used 14 vCPU-minutes."]}}